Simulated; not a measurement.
{"formula": "YbInBr3", "space_group": "Cmcm", "property": "spin–orbit splittings at the band edges", "method": {"name": "r²SCAN with spin–orbit coupling", "program": "dft", "known_error": "In our tests on 11 semiconductors with no atom heavier than tellurium, r²SCAN's split-off energies were typically 5% under the measured ones (in Carrier and Wei, arXiv:cond-mat/0403409), while its gaps are usually too narrow, and its spin splittings have had only one test against measurement (Sakano et al., arXiv:1205.3005)."}, "notes": ["The bands, and so the gap, were made self-consistent with spin–orbit coupling, with no atom moved.", "The remaining notes are on the crystal's structure and ground state.", "r²SCAN binds trivalent Yb too weakly, by about 0.6 eV for each Yb atom beyond its usual error, and divalent YbCl₂ by 0.4, in our tests against measurement.", "r²SCAN puts ytterbium's filled 4f states too high, so the real gap may be much wider than r²SCAN's.", "With spin–orbit coupling a gap in r²SCAN+rVV10 is usually too narrow, so it needn't be nearer the real one than the gap without."], "structure": {"cell": {"a": 4.184, "b": 13.859, "c": 10.834}, "sites": [["Yb", "4a", 0, 0, 0], ["In", "4c", 0, 0.2588, 0.25], ["Br", "4c", 0, 0.9356, 0.25], ["Br", "8f", 0, 0.3624, 0.5465]], "relaxed_in": "r²SCAN+rVV10", "starting_structure": "a calculated one from the Alexandria database"}, "values": {"r²SCAN_gap_without_the_coupling_eV": 0.4, "r²SCAN_gap_with_the_coupling_eV": 0.0}, "ground_state": {"method": "r²SCAN+rVV10", "program": "dft", "energy_above_hull_meV_per_atom": 25, "magnetic_order": "none"}, "notes_on_the_results": {"notes": ["With the coupling any gap is under 0.05 eV in this functional, so there are no band edges to tell of.", "The remaining notes are on the crystal's structure and ground state.", "Spin–orbit coupling takes the ground state's density of states at the Fermi level from 0.00 to 1.54 per eV per atom."]}, "run_times": {"this_property": ["r²SCAN single point, 2 runs (10 atoms): 14 s (48 k-points) and 24 s (144 k-points) on 4 vCPUs (Intel Xeon).", "r²SCAN single point with band energies (10 atoms, 80 k-points, bands at 99 k-points): 16 s on 16 vCPUs (Intel Xeon).", "r²SCAN single point with band energies (10 atoms, 80 k-points, bands at 15 k-points): 18 s on 4 vCPUs (Intel Xeon).", "r²SCAN+SOC single point with band energies (10 atoms, 81 k-points, with a search for the band edges over many further k-points): 24 s on 16 vCPUs (Intel Xeon).", "Together these used 14 vCPU-minutes."]}}